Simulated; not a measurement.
{"formula": "CuBr2·4H2O", "space_group": "P2_1/c", "property": "effective masses", "method": {"name": "r²SCAN+rVV10 without spin–orbit coupling or phonons, as the bare bands' conductivity masses, averaged over each edge's carriers at 300 K", "program": "The DFT code and BoltzTraP2 26.3.1"}, "notes": ["A carrier's mass is the harmonic mean over directions.", "The distance to the next band is the least at one k-point, among the states within 0.1 eV of the edge.", "The moments are held in their order, which a real crystal may have lost at 300 K. Another order, even of nearly the same energy, can halve or double a heavy mass.", "Values are capped at 50 mₑ. A heavier mass is only rough, and the interpolation's noise can make it far too light.", "The remaining notes are on the crystal's structure and ground state.", "Without a U, the gap in r²SCAN+rVV10 of a compound with moments on an open d shell can be several times too narrow.", "r²SCAN+rVV10 can choose the wrong magnetic order, or give one to a crystal that really has none."], "caution": "Some of these results are doubtful; see the notes after them.", "structure": {"cell": {"a": 4.118, "b": 7.133, "c": 11.74, "beta": 105.46}, "sites": [["Cu", "2a", 0, 0, 0], ["O", "4e", 0.158, 0.0599, 0.1691], ["O", "4e", 0.2462, 0.057, 0.707], ["H", "4e", 0.0006, 0.517, 0.2848], ["H", "4e", 0.2114, 0.1909, 0.6877], ["H", "4e", 0.2273, 0.5092, 0.1327], ["H", "4e", 0.3793, 0.0018, 0.2092], ["Br", "4e", 0.4113, 0.7525, 0.5207]], "relaxed_in": "r²SCAN+rVV10", "starting_structure": "a calculated one from the Materials Project"}, "values": {"electron_mass_mₑ": 42, "electron_masses_by_direction_mₑ": {"at 23° from [101]": 31, "along b": 33, "at 28° from a": "over 50"}, "electron_density_of_states_mass_mₑ": 18, "effective_density_of_conduction_states_at_300_K_per_cm3": 2e+21, "distance_to_the_next_conduction_band_of_its_spin_eV": 0.0, "hole_mass_mₑ": 3.2, "hole_masses_by_direction_mₑ": {"along b": 1.6, "along a": 3.4, "normal to the ab plane": 36}, "hole_density_of_states_mass_mₑ": 5.6, "effective_density_of_valence_states_at_300_K_per_cm3": 3.3e+20, "distance_to_the_next_valence_band_of_its_spin_eV": 0.0}, "ground_state": {"method": "r²SCAN+rVV10", "program": "dft", "energy_above_hull_meV_per_atom": 0, "magnetic_order": "antiferromagnetic"}, "notes_on_the_results": {"notes": ["Electrons: 30.6 mₑ at 23° from [101], 32.9 along b and 130 at 28° from a, with a harmonic mean of 42.3. Their density-of-states mass, with all bands and valleys, is 18.4 mₑ. At the edge's own wavevector, the next band of its spin lies 0.04 eV higher. Among the states within 0.1 eV of the edge, that vertical distance falls to zero.", "The gap of these bands, 1.27 eV, is well under HSE06's, 2.87, but HSE06 can overstate the gaps of such compounds, so either may be the nearer.", "The magnetic cell is twice as large as the crystal's primitive cell. That folds the bands, so the next band can be the same one, brought from another wavevector."], "on_the_method": {"known_error": "We have no test on magnets or on crystals of molecules or on bands as narrow as its electrons' and holes', whose masses depend strongly on the functional, and whose real carriers often hop as small polarons."}}, "run_times": {"this_property": ["r²SCAN+rVV10 single point with band energies, 6 runs (60 atoms, 64 k-points, spin-polarised): from 70 s (bands at 33 k-points) to 6.7 min (bands at 320 k-points) on 16 vCPUs (AMD EPYC), summing to 26 min.", "BoltzTraP2, band interpolation and Boltzmann transport (60 atoms, 16 bands, 673 irreducible k-points): 15 s on 4 vCPUs (Intel Xeon).", "Together these used 7.0 vCPU-hours."]}}